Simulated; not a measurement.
{"formula": "Cu5AgAu6", "space_group": "Immm", "property": "plasma frequency and Fermi velocity", "method": {"name": "r²SCAN", "program": "The DFT code and BoltzTraP2 26.3.1", "known_error": "In our tests on 28 metals, its plasma frequencies missed the measured ones by 13% in the median and were mostly too high, most of all in the magnets Fe and FeSn, at 1.7 and 2.6 times the measured."}, "notes": ["BoltzTraP2 interpolated the bands from 11197 irreducible k-points. The sums over the Fermi surface are at 300 K, without spin–orbit coupling. The plasma frequency is Drude's, unscreened. All electrons are taken to have one mean free path λ, which isn't calculated. Correlations that make electrons heavier are left out."], "values": {"plasma_frequency_eV": 8.2, "rms_fermi_velocity_1e5_m_per_s": 11.7, "resistivity_times_mean_free_path_1e-16_ohm_m2": 8.81, "lowest_plasma_frequency_eV": 7.85, "highest_plasma_frequency_eV": 8.51, "resistivity_times_mean_free_path_along_best_axis_1e-16_ohm_m2": 8.15, "resistivity_times_mean_free_path_along_worst_axis_1e-16_ohm_m2": 9.81}, "structure": {"cell": {"a": 4.061, "b": 7.316, "c": 12.136}, "sites": [["Cu", "2a", 0, 0, 0], ["Cu", "4i", 0, 0, 0.3374], ["Cu", "4j", 0.5, 0, 0.1739], ["Ag", "2d", 0.5, 0, 0.5], ["Au", "4h", 0, 0.269, 0.5], ["Au", "8l", 0, 0.2385, 0.1693]], "relaxed_in": "r²SCAN", "starting_structure": "a calculated one from the Alexandria database"}, "ground_state": {"method": "r²SCAN", "program": "dft", "energy_above_hull_meV_per_atom": 16, "magnetic_order": "none"}, "notes_on_the_results": {"notes": ["The plasma frequency is 8.51 eV along c, 8.22 along a and 7.85 along b, with a root mean square of 8.20. On their own k-mesh, these sums have 0.28 states per eV and atom at the Fermi level.", "The resistivity times λ is 8.15 × 10⁻¹⁶ Ω m² along c, 8.62 along a and 9.81 along b, with a harmonic mean of 8.81."]}, "run_times": {"this_property": ["r²SCAN single point with band energies, 31 runs (12 atoms, 240 k-points): from 11 s (bands at 77 k-points) to 41 s (bands at 746 k-points) on 16 vCPUs, summing to 11 min.", "BoltzTraP2, band interpolation and Boltzmann transport, 4 runs (12 atoms): from 12 s (6 bands, 77 irreducible k-points) to 18 s (7 bands, 1,319 irreducible k-points) on 4 vCPUs (Intel Xeon), summing to 61 s.", "BoltzTraP2, band interpolation and Boltzmann transport, 2 runs (12 atoms, 7 bands): 60 s (4,063 irreducible k-points) and 6.8 min (11,197 irreducible k-points) on 32 vCPUs (Intel Xeon).", "Together these used 7.2 vCPU-hours."]}}